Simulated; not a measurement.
{"formula": "CaPd2InGa", "space_group": "P4/nmm", "property": "optical response and colour of a metal", "method": {"name": "r²SCAN", "program": "dft", "known_error": "In our tests on 21 metals, its reflectance near 633 nm missed the measured one by 4 percentage points in the median, but by 19 to 28 in copper, TiN and AuAl₂, and in an earlier test by 38 in VN."}, "notes": ["The spectrum is that of independent particles, without local fields or spin–orbit coupling. The free electrons' damping isn't calculated, but taken as 0.1 eV. The transitions between bands are smeared by 0.1 eV, and their lifetimes, which would smooth peaks and dips, are left out.", "A reflectance is a flat surface's at normal incidence, and the colour is that of its mirror reflection in daylight. They and ε are means over polarisations. The film is free-standing and has that mean ε, and the sunlight is AM1.5G. The sphere is far smaller than the wavelength, and a value for a range is a mean over photon energy.", "The lowest plasmon is taken as the first energy at which ε₁ rises through zero with an ε₂ under 2, or under 5 if that zero is sharp. The strongest peak of energy loss can lie far higher. Over 8 eV ε₁ often grazes zero, so the plasmon can be many eV wide, and another zero could have counted. Its energy hasn't been tested against measurement."], "values": {"unscreened_plasma_energy_of_free_electrons_eV": 5.31, "least_unscreened_plasma_energy_over_polarisations_eV": 4.83, "polarisation_of_plasmon_and_onset": "across c", "lowest_plasmon_eV": 11.54, "interband_onset_eV": null, "reflectance_percent": {"450 nm": 55, "550 nm": 72, "633 nm": 74, "650 nm": 74}, "permittivity_at_633_nm": {"ε1": -13, "ε2": 10}, "interband_ε2": {"0.5 eV": 88, "0.75 eV": 54, "1 eV": 32, "1.25 eV": 23, "1.5 eV": 16, "2 eV": 9.3, "3 eV": 5.5, "5 eV": 4.9}, "plasmonic_quality_−ε1/ε2_at_633_nm": 1.3, "colour_CIELAB": {"L*": 87, "a*": -3, "b*": 14, "C*": 14}, "sunlight_absorbed_by_an_opaque_piece_percent": 27, "daylight_through_a_10_nm_film_percent": 42, "width_of_hyperbolic_range_eV": 0.0, "absorption_of_a_small_sphere_in_water_um2_per_um3": {"400 to 700 nm": 35, "700 to 1350 nm": 3.6}, "mean_interband_ε2_from_800_to_2500_nm": 38}, "structure": {"origin_choice": 2, "cell": {"a": 4.377, "c": 10.643}, "sites": [["Ca", "2c", 0.25, 0.25, 0.2313], ["Pd", "2a", 0.75, 0.25, 0], ["Pd", "2c", 0.25, 0.25, 0.6556], ["In", "2b", 0.75, 0.25, 0.5], ["Ga", "2c", 0.25, 0.25, 0.8851]], "relaxed_in": "r²SCAN", "starting_structure": "a calculated one from the Open Quantum Materials Database"}, "ground_state": {"method": "r²SCAN", "program": "dft", "energy_above_hull_meV_per_atom": 43, "magnetic_order": "none"}, "notes_on_the_results": {"notes": ["The free electrons' plasma energy is 5.31 eV (5.5 across c and 4.8 along c). The plasmon is given for light polarised across c, where the crystal conducts best. That polarisation's ε₁ first rises through zero at 4.08 eV, but with an ε₂ of 5.0 that is too damped to count as a plasmon. The lowest zero that is sharp, or has little loss, is the plasmon at 11.54 eV.", "Up to 8 eV, the mean ε₂ of the transitions between bands has a local peak of 6.5 at 4.3 eV. For light polarised across c, the ε₂ of the transitions between bands is already over 1 at 0.3 eV, the lowest energy that is looked at, so no onset is given. A clear window, in which it stays under 1 just above the plasmon, is looked for only where the plasmon lies under 5 eV.", "At 633 nm, depending on the polarisation, it reflects 71% across c and 80% along c, a contrast of 9 points.", "Between 0.5 and 5 eV, a small sphere of it in water absorbs with its most prominent peak at 2.78 eV, where its cross-section for each volume is 71 μm² per μm³ and ε is −3.7 + 2.8i for the polarisation that absorbs most. The sphere's plasmon needs ε₁ near −3.5 and a small ε₂.", "From 3.67 eV to 4.07 eV, ε₁ is negative for one polarisation and positive for another, and that is the widest of several such stretches. But to count as hyperbolic it has to be larger in size than ε₂ in both, and no such range is 0.05 eV wide. Within that stretch it comes nearest at 3.84 eV, where ε is −0.81 + 4.6i across c and 0.91 + 5.2i along c."]}, "run_times": {"this_property": ["r²SCAN single point with independent-particle optics (10 atoms, 294 k-points, 147-point k-mesh for the optics, 165 bands, k·p interpolation between the k-points): 90 s on 4 vCPUs (AMD EPYC)."]}}